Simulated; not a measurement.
{"formula": "ReTcO6", "space_group": "Fm-3m", "property": "Bader charges", "method": {"name": "r²SCAN, with Bader's analysis of the density", "program": "our DFT code", "known_error": "In our tests on over 100 crystals, our DFT code's and VASP's mean charges of an element differed by 0.01 e in the median, and by about 0.3 e at most, in perchlorates, where our DFT code's match a calculation with all the electrons."}, "notes": ["A Bader charge is not an oxidation state: in a salt it's usually smaller, and in an alloy it also counts how the atoms share the space.", "Our own script averages the atoms' charges, and gives any maximum of the density on a bond between two like atoms of a non-metal or metalloid to those atoms.", "Electrons between the atoms, as in an electride, count as an atom's unless the density has a maximum there.", "The values leave out spin–orbit coupling."], "structure": {"cell": {"a": 7.481}, "sites": [["Re", "4a", 0, 0, 0], ["Tc", "4b", 0.5, 0.5, 0.5], ["O", "24e", 0.2491, 0, 0]], "relaxed_in": "r²SCAN", "starting_structure": "a calculated one from the Open Quantum Materials Database"}, "values": {"mean_charges_e": {"Re": 3.04, "Tc": 2.6, "O": -0.94}, "mean_basin_volumes_Å3": {"Re": 9.0, "Tc": 9.0, "O": 13.8}}, "ground_state": {"method": "r²SCAN", "program": "our DFT code", "energy_above_hull_meV_per_atom": 4, "magnetic_order": "none"}, "notes_on_the_results": {"notes": ["The basins leave out 3% of the cell, where the density is under 0.001 electrons per bohr³."]}, "run_times": {"this_property": ["Our DFT code, r²SCAN single point with Bader charges (8 atoms, 1,024 k-points): 10 s on 4 vCPUs (Intel Xeon)."]}}